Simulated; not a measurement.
{"formula": "ZrPdAl2", "space_group": "P4/mmm", "property": "Bader charges", "method": {"name": "r²SCAN, with Bader's analysis of the density", "program": "our DFT code", "known_error": "In our tests on over 100 crystals, our DFT code's and VASP's mean charges of an element differed by 0.01 e in the median, and by about 0.3 e at most, in perchlorates, where our DFT code's match a calculation with all the electrons."}, "notes": ["A Bader charge is not an oxidation state: in a salt it's usually smaller, and in an alloy it also counts how the atoms share the space.", "Our own script averages the atoms' charges, and gives any maximum of the density on a bond between two like atoms of a non-metal or metalloid to those atoms.", "Electrons between the atoms, as in an electride, count as an atom's unless the density has a maximum there."], "values": {"mean_charges_e": {"Zr": 0.78, "Pd": -2.02, "Al": 0.62}, "mean_basin_volumes_Å3": {"Zr": 17.4, "Pd": 23.3, "Al": 12.8}}, "structure": {"cell": {"a": 3.058, "c": 7.101}, "sites": [["Zr", "1a", 0, 0, 0], ["Pd", "1b", 0, 0, 0.5], ["Al", "2h", 0.5, 0.5, 0.2884]], "relaxed_in": "r²SCAN", "starting_structure": "a calculated one from the Alexandria database"}, "ground_state": {"method": "r²SCAN", "program": "our DFT code", "energy_above_hull_meV_per_atom": 66, "magnetic_order": "none"}, "notes_on_the_results": {"notes": ["The remaining notes are on the crystal's structure and ground state.", "Another structure of this formula, one from Alexandria in space group Cmcm, lies 31 meV per atom below the crystal."]}, "run_times": {"this_property": ["Our DFT code, r²SCAN single point with Bader charges (4 atoms, 3,072 k-points): 13 s on 4 vCPUs (Intel Xeon)."]}}